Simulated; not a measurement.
{"formula": "Ag2WO4", "space_group": "Pnnm", "property": "the electronic and static permittivities, Born charges and optical vibrations at Γ", "method": {"name": "the dielectric response, starting from the crystal as relaxed in r²SCAN+D4", "program": "our DFT code", "run_in": "r²SCAN+D4", "as_run": ["Our DFT code calculated the response to a field by perturbation theory in r²SCAN, and the vibrations at Γ from displacements in r²SCAN+D4, for the relaxed crystal."], "by_quantity": ["birefringence: r²SCAN, of the electrons alone, at long wavelengths; in size", "electronic permittivity: r²SCAN", "refractive index: r²SCAN, of the electrons alone, at long wavelengths"], "in_general": "Perturbation theory gives the electronic permittivity and, except in most magnets, the Born charges. Where it can't take the ground state's functional, another stands in. Harmonic vibrations give the ions' part. Against measurements, r²SCAN's electronic permittivity was typically 5% off (HSE06's 2%), at worst 31% high or 66% low, and the top frequency 3%. Across 120 crystals, r²SCAN's static permittivity was typically 4% off below 20, and 21% above. Our DFT code gives the electrons' response and force constants. A repeat uses VASP. Our own scripts take slopes where runs give only forces or Berry phases, impose symmetry and sum rules, find the modes, and apply Gonze and Lee's formulas."}, "notes": ["Our DFT code calculated the response to a field by perturbation theory in r²SCAN, and the vibrations at Γ from displacements in r²SCAN+D4, for the relaxed crystal."], "caution": "Some of these results are doubtful; see the notes after them.", "structure": {"cell": {"a": 6.187, "b": 10.099, "c": 11.883}, "sites": [["Ag", "2a", 0, 0, 0], ["Ag", "2c", 0, 0.5, 0], ["Ag", "4e", 0, 0, 0.278], ["Ag", "8h", 0.0125, 0.2451, 0.1464], ["W", "4f", 0, 0.5, 0.3539], ["W", "4g", 0.4849, 0.7251, 0], ["O", "4g", 0.2997, 0.3923, 0], ["O", "4g", 0.3387, 0.9165, 0], ["O", "8h", 0.1636, 0.6548, 0.3878], ["O", "8h", 0.1842, 0.175, 0.3846], ["O", "8h", 0.1852, 0.4229, 0.2598]], "relaxed_in": "r²SCAN+D4", "starting_structure": "a calculated one from the Materials Project"}, "values": {"electronic_permittivity": "5.42 (in r²SCAN)", "static_permittivity": null, "refractive_index": "2.328 (in r²SCAN)", "birefringence": "0.192 (in r²SCAN)", "lowest_optical_vibration_at_Γ_in_cm⁻¹": -23, "highest_vibration_at_Γ_without_the_longitudinal_shift_in_cm⁻¹": 892, "highest_vibration_at_Γ_with_the_longitudinal_shift_in_cm⁻¹": 897}, "notes_on_the_results": {"notes": ["Electronic permittivity ε∞, with the ions held: 5.96 along a, 5.24 along b and 5.06 along c, with a mean of 5.42. Well below the gap and above the vibrations, the mean gives a refractive index of 2.328, and the birefringence is 0.192.", "Born charges in e, as means over directions, with their range over an element's sites: Ag +1.32 to +1.44, W +5.78 to +5.84, O −2.42 to −1.97.", "The static permittivity is too unsure to count as a result. A vibration at Γ is imaginary, at 23i cm⁻¹, so in r²SCAN+D4 the crystal would distort, unless zero-point motion or heat holds it. The ions' response holds only at a minimum. Moving the atoms along the vibration at 23i cm⁻¹ would lower the space group to P2_1/c. As calculated, the static permittivity would be 12.5 along a, 29.0 along b and 21.0 along c, with a mean of 20.8.", "Optical vibrations at Γ, without the longitudinal shift, run from 23i to 892 cm⁻¹, and number 165. The lowest one's kinetic energy is 51% Ag, 29% O and 20% W, and the highest one's 97% O. With the field that a long polar wave brings, the highest frequency in any direction is 897 cm⁻¹.", "By site, the lowest vibration's kinetic energy is 35% Ag3, 18% O5, 16% Ag4 and 10% W1."], "on_the_method": {"caveats": ["The static permittivity is too unsure to count as a result. A vibration at Γ is imaginary, at 23i cm⁻¹, so in r²SCAN+D4 the crystal would distort, unless zero-point motion or heat holds it."]}}, "run_times": {"this_calculation": ["Our DFT code, r²SCAN+D4 finite-difference Γ-point phonons with their ground state (56 atoms, 24 k-points): 46 min on 16 vCPUs (AMD EPYC).", "Our DFT code, r²SCAN DFPT permittivity and Born charges with their ground state (56 atoms, 24 k-points, further k-points of its own for the field's response): 11 min on 16 vCPUs (Intel Xeon).", "Together these used 15 vCPU-hours."]}}